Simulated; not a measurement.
{"formula": "Cu2MnCr3O8", "space_group": "R-3m", "property": "relaxed structure and formation energy", "method": {"name": "r²SCAN+U (U = 3 eV on Cu, 1.7 eV on Mn and 1 eV on Cr)", "program": "dft", "known_error": "On oxides, oxysalts and halides of mono- and divalent Cu in our tests, each left out of the fit of its elements' energies, it missed measured formation enthalpies by 0.02 eV per atom on average. Its competing phases and elements may have used any of our builds. Put on one zero, their energies agreed within 0.13 meV per atom in nine of ten, but about one magnetic run in fifty ended in another state."}, "notes": ["A learned potential took the relaxation's first steps, and DFT finished it. No distortion of lower symmetry was looked for, except any that an order of spins or orbitals brings, so the crystal may be unstable against one.", "The hull is built from a list of measured and predicted phases of these elements, in the same method. Most of those were relaxed by a learned potential and then loosely by DFT, which in a few left the potential's cell as it was.", "The energies of the metals with a U, and of O₂, F₂ and Cl₂, each have a shift that is fitted to measured formation enthalpies.", "The states at the Fermi level are averaged over about 0.1 eV.", "A label such as O1 counts that element's sites, in the structure's order.", "The formation energy is relative to Cu's fitted energy, Mn's fitted energy, Cr's fitted energy and O₂'s fitted energy.", "Our list of phases has no other structure of this formula, so none was compared.", "r²SCAN+U can choose the wrong magnetic order, or give one to a crystal that really has none."], "caution": "Some of these results are doubtful; see the notes after them.", "structure": {"cell": {"a": 5.937, "c": 14.183}, "sites": [["Cu", "6c", 0, 0, 0.3738], ["Mn", "3a", 0, 0, 0], ["Cr", "9d", 0.5, 0, 0.5], ["O", "6c", 0, 0, 0.2365], ["O", "18h", 0.146, 0.854, 0.0852]], "relaxed_in": "r²SCAN+U (U = 3 eV on Cu, 1.7 eV on Mn and 1 eV on Cr)", "before_relaxation": {"source": "a guess, made by putting other elements into another crystal's structure, and relaxing or resizing it with learned potentials", "space_group": "R-3m", "cell": {"a": 5.891, "c": 14.249}, "sites": [["Cu", "6c", 0, 0, 0.3757], ["Mn", "3a", 0, 0, 0], ["Cr", "9d", 0.5, 0, 0.5], ["O", "6c", 0, 0, 0.2365], ["O", "18h", 0.1477, 0.8523, 0.0856]]}}, "values": {"formation_energy_eV_per_atom": -1.861, "energy_above_hull_meV_per_atom": 9, "band_gap_eV": 0.0, "states_at_fermi_level_per_eV_per_atom": 0.17, "unenhanced_sommerfeld_coefficient_mJ_per_K2_per_mol_of_atoms": 0.4, "density_g_per_cm3": 5.36, "volume_Å3_per_atom": 10.31, "magnetic_order": "ferrimagnetic", "kind_of_order_is_decided_in_this_method": true, "net_moment_μB_per_formula_unit": 11.0, "dimensions_of_bonding": 3, "is_polar": false, "nearest_neighbours_Å": {"Mn–O": 1.93, "Cu–O": 1.95, "Cr–O": 1.98}, "neighbours": {"Cu": "4 O (1 at 1.95 and 3 at 2.03 Å) [CuO₄ tetrahedron]", "Mn": "6 O at 1.93 Å [MnO₆ octahedron, angles 85 to 95°]", "Cr": "6 O (2 at 1.98 and 4 at 1.99 Å) [CrO₆ octahedron, angles 82 to 98°]", "O1": "1 Cu at 1.95 Å and 3 Cr at 1.98 Å", "O2": "1 Mn at 1.93 Å, 2 Cr at 1.99 Å and 1 Cu at 2.03 Å"}, "shortest_distances_of_other_pairs_Å": {"Mn–Cr": 2.92, "Cr–Cr": 2.97, "Cu–Cr": 3.4, "Cu–Mn": 3.48, "Cu–Cu": 3.58}, "lowest_mixture_of_other_formulas": [{"formula": "Cr2O3", "space_group": "R-3c", "share_of_atoms": 0.476, "formation_energy_eV_per_atom": -2.375, "structure_is_from": "the Materials Project"}, {"formula": "CuO", "space_group": "C2/c", "share_of_atoms": 0.286, "formation_energy_eV_per_atom": -0.813, "structure_is_from": "the Materials Project"}, {"formula": "Mn3CrO6", "space_group": "Ia-3", "share_of_atoms": 0.238, "formation_energy_eV_per_atom": -2.129, "structure_is_from": "our own calculations"}], "energy_above_that_mixture_meV_per_atom": 9}, "notes_on_the_results": {"notes": ["Through its 4 O, Cu shares corners with 3 Mn and 9 Cr. Through its 6 O, Mn shares edges with 6 Cr, and corners with 6 Cu. Through its 6 O, Cr shares edges with 2 Mn and 4 Cr, and corners with 6 Cu.", "The relaxed crystal is itself among the listed phases, one built by analogy with a form of Li₂MnCr₃O₈.", "The Cu ions lie on a symmetry axis and, by a rough count from the net moment, may have their d level partly filled, and no run started from a Jahn–Teller distortion that alternates from ion to ion. So r²SCAN+U could have missed a gap that needs such a distortion, or an order of the orbitals or charges.", "Occupations of the d shells' natural orbitals, out of 1 for each spin, with U = 1 eV on Cr and 3 eV on Cu and 1.7 eV on Mn: Cu, majority 1.00 × 2, 0.99 × 3 and minority 0.99 × 2, 0.98 × 2, 0.67; Mn, majority 0.99 × 3, 0.55 × 2 and minority 0.29 × 2, 0.11, 0.10 × 2; Cr, majority 0.98, 0.97, 0.96, 0.33, 0.32 and minority 0.24 × 2, 0.10, 0.09, 0.08.", "The electrons with a U may settle in several states, and this is the lowest that a search found in this cell.", "Any gap is under 0.05 eV. Its Fermi level lies about 0.3 eV below a gap of about 0.4 eV, with 1 hole between them for every 14 atoms.", "The crystal comes out as a metal with its U, which suits insulators: a U favours moments, and an order of charges or orbitals that would open a gap can be missed."]}, "run_times": {"relaxation_and_ground_state": ["The learned potential PET-OMat, first guess at the structure, which DFT may not use (14 atoms): 16 s on 4 vCPUs (AMD EPYC).", "r²SCAN+U single point, 19 runs (14 atoms): from 5 s (50 k-points, spin-polarised, light settings) to 32 s (6×6×6 k-mesh, spin-polarised, light settings) on 4 vCPUs (AMD EPYC), summing to 4.5 min.", "r²SCAN+U single point, 11 runs (spin-polarised): from 10 s to 49 s (both of those: 14 atoms, 6×6×6 k-mesh, light settings) on 16 vCPUs, summing to 4.0 min.", "r²SCAN+U search for the lowest filling of the orbitals, 2 runs (14 atoms, 16 k-points, spin-polarised, light settings): 7 to 19 s each on 4 vCPUs (AMD EPYC).", "r²SCAN+U relaxation, 3 runs (14 atoms, spin-polarised): from 12 s (7×7×7 k-mesh, 2 steps) to 18 s (7×7×7 k-mesh, 7 steps) on 16 vCPUs, summing to 43 s.", "r²SCAN+U single point with band energies, 2 runs (14 atoms, 676 k-points, spin-polarised): 11 s (bands at 3 k-points) and 26 s (bands at 163 k-points) on 16 vCPUs (AMD EPYC).", "Together these used 1.8 vCPU-hours."]}}